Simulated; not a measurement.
{"what": "Modifying a surface, as before an etch: added HBr, on bare anatase TiO₂(101)", "coverage": "6 HBr molecules in the cell, which is 5.2 per nm², or 1 for each (1×1) cell of the unreconstructed face", "series": "The coverage changes, through 1, 2, 3, 4, 6 and 9 in the cell.", "method": "Plane-wave PAW DFT in our DFT code, with a smooth cutoff centred on 570 eV, a Γ-centred 2×2 mesh, a dipole correction, and Gaussian smearing of 0.02 eV, extrapolated to zero. Slabs and gases were relaxed in r²SCAN+rVV10. RPBE, rev-vdW-DF2 and HSE06 are single points on the r²SCAN+rVV10 structures and lattice, and of those only rev-vdW-DF2 has dispersion. The cell keeps the untreated lattice, so a modified layer can be strained. Energies have no zero-point, thermal or spin–orbit terms, and none is a barrier. Each slab's energy had a search for lower electronic states, spin-polarised ones included (a lighter one in HSE06). Each gas is the lowest of a few shapes, in each functional's own lowest spin, which needn't be the measured ground state.", "starting_surface": "Ti₄₈O₉₆, over 116.0 Å². The slab was cut from the bulk crystal, with 4 corrugated layers, of which the lowest is held. Its back is bare and relaxed.", "search": "Basin hopping with short anneals, on the learned potentials PET-MAD-XS and PET-MAD-S (1.6), which have no spin, tried 18,389 structures, with the added atoms on the surface, in its bonds and beneath it. The lowest structures at a neighbouring coverage (after a further search) and with other added elements were also tried here, first on a learned potential. The surface's own atoms could move, but none was added or lost. A structure didn't count if a molecule had come off (but for a hydride that hydrogen bonds hold), if two like added atoms had bonded, if one lay among the held atoms, or if it stood over 6 Å above the starting top. DFT calculated 16 of them and relaxed 2, with PET-MAD-S choosing the optimiser's steps. The lowest in this cell needn't be the real surface's form, nor one that it can reach.", "known_errors": "This surface's values haven't been checked against measurements. On elemental metals, r²SCAN+rVV10 overbound 14 measured adatoms by a mean 12% of their bonds (0.41 eV), and RPBE erred by 5%. Against nine measured enthalpies of reactions among main-group gases, the bare electronic energies were off by a mean 2% (0.16 eV) in r²SCAN+rVV10, 8% in RPBE, 5% in rev-vdW-DF2 and 2% in HSE06. Against four of tungsten's fluorides, which also lack spin–orbit coupling, r²SCAN+rVV10 overbound by a mean 7% (0.9 eV). Removal energies haven't been checked against measurements, and aren't etch rates. They can jump by several eV between coverages, with how well the hole heals. Of about 1,600 whose remaining atoms another calculation also reached, a fifth were over 10% lower with the rest in its lowest known form. RPBE's removal energies can be far below the others'. In one test each on Si, TiN and HfO₂, relaxing the slabs in RPBE at its own volume raised them by 1, 5 and 19% (up to 0.65 eV), which closed under a fifth of that difference. A second search, twice as hard and from another seed, ended over 0.05 eV a cell above or below the first in 3 of 78 plain overlayers, and in 33 of 76 rebuilt layers. Those 33 differed by a median 3% of the mean reaction energy (0.04 eV), and four by over 10%. On the same structures and one k-point, VASP differed from our DFT code by a mean 0.7% in both 173 reaction energies (0.01 eV) and 100 removal energies (0.03 eV).", "lowest_structure_in_r²SCAN+rVV10": "The added atoms lie on the surface, and break none of its back bonds. Still whole: 0 of the 6 HBr.", "reaction_energies_eV (negative is downhill)": [{"reaction": "HBr(g) → HBr(surface, split or whole)", "mean_from_the_starting_surface": {"r²SCAN+rVV10": -1.35, "RPBE": -0.49, "rev-vdW-DF2": -1.13, "HSE06": -1.0}, "methods_on_its_sign": "they agree", "mean_from_4_to_6_in_the_cell": {"r²SCAN+rVV10": -1.46, "RPBE": -0.51, "rev-vdW-DF2": -1.24, "HSE06": -1.04}}], "taking_off_an_atom": {"about": "The energy to take one atom of the surface into the gas, alone or with ligands from within 5 Å. PET-MAD-S ranked up to 12 unlike atoms that have enough within that reach, mostly with only their own and the nearest others, and DFT relaxed what the easiest of those left behind. That had no further search, so each value is an upper bound on its reaction's energy in this cell. A lone atom was taken from a modified site. Bonds and moves are net changes, since a like atom can drop into the hole. Only these products were tried.", "from_this_surface": [{"leaves_as": "H₂O(g)", "its_unpaired_electrons_in_r²SCAN+rVV10": 0, "energy_eV": {"r²SCAN+rVV10": 1.7, "RPBE": 0.78, "rev-vdW-DF2": 1.42, "HSE06": 1.4}, "methods_on_the_sign": "they agree", "bonds_cut": {"Ti–O": 2, "O–H": 1}, "net_bonds_gained_by_the_rest": {"Ti–Br": 1}, "its_ligands": "It had 1 of its 2 ligands, and took 1 from other atoms.", "atoms_tried": 3, "largest_move_of_the_rest_Å": 2.58}]}, "the_modified_layer": {"about": "All in r²SCAN+rVV10, as means over each group. For the surface's own atoms, two numbers are the values before and after the modification. Bonds are judged by distance. A back bond joins two of the starting surface's atoms, other than H and terminal groups, and counts as broken once it's 25% longer or another atom has gone into it. ICOHP (more negative for a stronger covalent bond, and not a bond energy) and the bond order ICOBI come from our DFT code's own, still provisional projection, and compare only between bonds of the same elements. Bader's charges are left out where their basins are in doubt. Löwdin's depend on the projection, and show only trends.", "added_atoms": [{"atoms": "6 Br, bonded to 1 Ti", "height_over_those_Å": 2.32, "Bader_charge_e": -0.53, "Löwdin_charge_e": -0.32, "Br–Ti": {"length_Å": 2.441, "ICOHP_eV": -3.81, "ICOBI": 0.88}}, {"atoms": "6 H, bonded to 1 O", "height_over_those_Å": 0.9, "Bader_charge_e": 0.63, "Löwdin_charge_e": 0.43, "H–O": {"length_Å": 0.967, "ICOHP_eV": -9.17, "ICOBI": 0.75}}], "lowest_and_highest_added_atom_over_the_starting_top_Å": [0.95, 1.71], "mean_distance_to_the_nearest_like_added_atom_Å": {"H": 3.77, "Br": 3.77}, "the_surface's_atoms": [{"atoms": "6 O, bonded to 1 H of the added atoms", "rise_Å": 0.05, "Bader_charge_e": [-1.04, -1.24], "change_of_Löwdin_charge_e": -0.11, "back_bonds_an_atom": {"before": 2.0, "kept": 2.0}, "kept_back_bonds": {"to": "Ti", "length_Å": [1.829, 1.982], "ICOHP_eV": [-5.92, -3.83], "ICOBI": [0.99, 0.537]}}, {"atoms": "6 Ti, bonded to 1 Br of the added atoms", "rise_Å": 0.26, "Bader_charge_e": [2.3, 2.3], "change_of_Löwdin_charge_e": -0.07, "back_bonds_an_atom": {"before": 5.0, "kept": 5.0}, "kept_back_bonds": {"to": "O", "length_Å": [1.912, 1.961], "ICOHP_eV": [-4.78, -4.03], "ICOBI": [0.746, 0.587]}}], "broken_back_bonds_in_the_cell": 0}, "levels_eV": {"about": "The edges are the highest filled and lowest empty levels on the mesh, from the vacuum over the top face. The whole slab's are often states of its untreated back, so the upper half's take only levels with a third or more of their weight above about the starting slab's middle, and can jump by 1 eV or more as a level crosses that share. They are a thin slab's, which may be surface states, and aren't the bulk's ionisation energy or electron affinity.", "edges": {"r²SCAN+rVV10": {"before": {"whole_slab": [-7.74, -5.0], "upper_half": [-7.74, -5.0]}, "after": {"whole_slab": [-7.31, -5.77], "upper_half": [-7.31, -5.77]}}, "HSE06": {"before": {"whole_slab": [-8.47, -4.59], "upper_half": [-8.47, -4.59]}, "after": {"whole_slab": [-7.74, -5.46], "upper_half": [-7.74, -5.46]}}}, "rise_of_the_vacuum_level_over_the_held_atoms'_potential": {"r²SCAN+rVV10": 0.84, "RPBE": 0.81, "rev-vdW-DF2": 0.66, "HSE06": 0.93}}, "other_structures": {"others_that_r²SCAN+rVV10_relaxed_to_within_0.01_to_0.2_eV_a_cell": 0, "some_with_other_sites_or_bonds (which needn't be the next lowest)": [{"r²SCAN+rVV10_energy_above_this_one_eV_a_cell": 0.57, "added_atoms": "6 Br bonded to 1 Ti; 6 H bonded to 1 O. Broken bonds of the surface's own: 1."}]}, "structure": {"about": "Relaxed in r²SCAN+rVV10, in Cartesian Å, and without its 102 deepest atoms.", "cell": [[11.325, 0.0, 0.0], [0.0, 10.247, 0.0], [0.0, 0.0, 32.0]], "added": ["Br 9.44 0.32 16.51", "Br 5.66 0.32 16.51", "Br 11.32 5.44 16.51", "Br 1.89 0.32 16.51", "Br 7.55 5.44 16.51", "Br 3.77 5.44 16.51", "H 7.55 8.42 15.75", "H 1.89 3.30 15.75", "H 9.44 3.30 15.75", "H 11.32 8.42 15.75", "H 5.66 3.30 15.75", "H 3.77 8.42 15.75"], "others": ["O 1.89 2.94 14.85", "O 5.66 2.94 14.85", "O 3.77 8.07 14.85", "O 9.44 2.94 14.85", "O 7.55 8.07 14.85", "O 11.32 8.07 14.85", "Ti 9.44 1.07 14.18", "Ti 11.32 6.19 14.18", "Ti 1.89 1.07 14.18", "Ti 5.66 1.07 14.18", "Ti 3.77 6.19 14.18", "Ti 7.55 6.19 14.18", "O 11.32 0.73 13.98", "O 3.77 0.73 13.98", "O 1.89 5.85 13.98", "O 7.55 0.73 13.98", "O 5.66 5.85 13.98", "O 9.44 5.85 13.98", "O 11.32 4.42 13.34", "O 3.77 4.42 13.34", "O 7.55 4.42 13.34", "O 9.44 9.54 13.34", "O 1.89 9.54 13.34", "O 5.66 9.54 13.34", "Ti 1.89 4.03 13.20", "Ti 5.66 4.03 13.20", "Ti 3.77 9.16 13.20", "Ti 9.44 4.03 13.20", "Ti 7.55 9.16 13.20", "Ti 11.32 9.16 13.20", "O 1.89 2.19 12.54", "O 5.66 2.19 12.54", "O 9.44 2.19 12.54", "O 11.32 7.32 12.54", "O 3.77 7.32 12.54", "O 7.55 7.32 12.54", "O 1.89 4.34 11.33", "O 5.66 4.34 11.33", "O 3.77 9.46 11.33", "O 9.44 4.34 11.33", "O 7.55 9.46 11.33", "O 11.32 9.46 11.33"]}, "second_code": {"method": "r²SCAN+rVV10 single points on the same structures, in our DFT code and in VASP (600 eV), in eV. Both use one k-point, so they compare the codes and aren't converged values.", "HBr(g) → HBr(surface, split or whole)": {"our DFT code": -1.35, "VASP": -1.34}, "taking off H₂O(g)": {"our DFT code": 1.72, "VASP": 1.72}}, "run_times": ["r²SCAN+rVV10 relaxation of the starting surface in our DFT code, with other functionals' single points (144 atoms): 764 s on 16 vCPUs (AMD EPYC).", "r²SCAN+rVV10 relaxations of a gas in our DFT code, with other functionals' single points, 2 runs (2 to 3 atoms): 320 to 800 s each on 8 vCPUs (AMD EPYC).", "relaxations with the treatment undone, on the learned potential PET-MAD-S (1.6): 70 s on 16 vCPUs (AMD EPYC 9755).", "HSE06 single points in our DFT code, from r²SCAN+rVV10's states (144 atoms): 64 s on one H100.", "basin hopping on the learned potentials PET-MAD-XS and PET-MAD-S (1.6), 3 runs (156 atoms): 5,411 to 6,985 s each on 16 vCPUs (AMD EPYC).", "r²SCAN+rVV10 relaxations of a coverage's candidates in our DFT code, with other functionals' single points (156 atoms): 2,193 s on 16 vCPUs (AMD EPYC).", "relaxations with a learned potential, and not DFT (156 atoms): 3 s on one shared H100.", "r²SCAN+rVV10 relaxations of the surfaces that products leave behind, in our DFT code, with other functionals' single points (153 atoms): 1,503 s on 16 vCPUs (Intel Xeon).", "HSE06 single points in our DFT code, from r²SCAN+rVV10's states (156 atoms): 4,022 s on 32 vCPUs (Intel Xeon).", "single point with r²SCAN+rVV10 in our DFT code, 3 runs (144 to 156 atoms): 126 to 264 s each on 16 vCPUs (AMD EPYC, AMD EPYC 9755, Intel Xeon)."]}